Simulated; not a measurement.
{"formula": "Ba4Sr4Ca3", "space_group": "C2/m", "property": "relaxed structure and formation energy", "method": {"name": "r²SCAN", "program": "dft", "known_error": "On alloys and other crystals with few anions or none in our tests, it missed measured formation enthalpies by 0.05 eV per atom and volumes by 1.5% on average. Its competing phases and elements may have used any of our builds. Put on one zero, their energies agreed within 0.13 meV per atom in nine of ten, but about one magnetic run in fifty ended in another state."}, "notes": ["A learned potential took the relaxation's first steps, and DFT finished it. No distortion of lower symmetry was looked for, except any that an order of spins or orbitals brings, so the crystal may be unstable against one.", "The hull is built from a list of measured and predicted phases of these elements, in the same method. Most of those were relaxed by a learned potential and then loosely by DFT, which in a few left the potential's cell as it was.", "The states at the Fermi level are averaged over about 0.1 eV.", "A label such as Ba1 counts that element's sites, in the structure's order.", "The formation energy is relative to bcc Ba, fcc Sr (ferromagnetic in r²SCAN, unlike the real metal; the moments lower that metal by about 8 meV per Sr atom) and fcc Ca.", "Our list of phases has no other structure of this formula, so none was compared."], "caution": "Some of these results are doubtful; see the notes after them.", "values": {"formation_energy_eV_per_atom": 0.002, "energy_above_hull_meV_per_atom": 16, "cohesive_energy_eV_per_atom": 1.96, "band_gap_eV": 0.0, "states_at_fermi_level_per_eV_per_atom": 0.7, "unenhanced_sommerfeld_coefficient_mJ_per_K2_per_mol_of_atoms": 1.64, "density_g_per_cm3": 2.74, "volume_Å3_per_atom": 56.24, "magnetic_order": "none", "kind_of_order_is_decided_in_this_method": false, "dimensions_of_bonding": 3, "is_polar": false, "nearest_neighbours_Å": {"Sr–Sr": 3.99, "Sr–Ca": 4.0, "Ba–Sr": 4.18, "Ba–Ca": 4.19}, "neighbours": {"Ba1": "4 Sr (2 at 4.18, 1 at 4.40 and 1 at 4.43 Å), 2 Ba at 4.22 Å and 6 Ca at 4.25 to 4.64 Å", "Ba2": "2 Ca at 4.19 and 4.39 Å, 4 Ba (2 at 4.22 and 2 at 4.28 Å) and 6 Sr at 4.27 to 4.58 Å [anticuboctahedron]", "Sr1": "2 Ca at 4.12 Å, 2 Sr at 4.22 Å and 8 Ba at 4.27 to 4.58 Å [anticuboctahedron]", "Sr2": "4 Sr (1 at 3.99, 2 at 4.22 and 1 at 4.58 Å), 3 Ca (1 at 4.00 and 2 at 4.15 Å) and 2 Ba at 4.18 Å", "Ca1": "4 Sr at 4.15 Å, 2 Ca at 4.22 Å and 4 Ba (2 at 4.36 and 2 at 4.64 Å)", "Ca2": "3 Sr (1 at 4.00 and 2 at 4.12 Å), 6 Ba at 4.19 to 4.51 Å and 2 Ca at 4.22 Å"}, "lowest_mixture_of_other_formulas": [{"formula": "Sr2Ca", "space_group": "P-3m1", "share_of_atoms": 0.462, "formation_energy_eV_per_atom": -0.01, "structure_is_from": "our own calculations"}, {"formula": "Ba13Sr2", "space_group": "P-1", "share_of_atoms": 0.42, "formation_energy_eV_per_atom": -0.022, "structure_is_from": "Alexandria"}, {"formula": "Ca", "share_of_atoms": 0.119}], "energy_above_that_mixture_meV_per_atom": 16}, "structure": {"cell": {"a": 43.063, "b": 6.908, "c": 4.218, "beta": 99.63}, "sites": [["Ba", "4i", 0.0933, 0, 0.7306], ["Ba", "4i", 0.2797, 0, 0.0683], ["Sr", "4i", 0.1847, 0, 0.3951], ["Sr", "4i", 0.4565, 0, 0.6043], ["Ca", "2a", 0, 0, 0], ["Ca", "4i", 0.3676, 0, 0.7673]], "relaxed_in": "r²SCAN", "before_relaxation": {"source": "a calculated one from the Alexandria database", "space_group": "C2/m", "cell": {"a": 42.381, "b": 6.762, "c": 4.103, "beta": 94.68}, "sites": [["Ba", "4i", 0.0889, 0, 0.7103], ["Ba", "4i", 0.2749, 0, 0.1873], ["Sr", "4i", 0.1791, 0, 0.4227], ["Sr", "4i", 0.4557, 0, 0.6608], ["Ca", "2a", 0, 0, 0], ["Ca", "4i", 0.3659, 0, 0.9212]]}}, "notes_on_the_results": {"notes": ["The crystal's relaxation moved far from the starting structure.", "No moments are counted, by the atomic spheres and the net moment, but the run that gives its energy is spin-polarised, which the real crystal may not be. Its spin density's absolute value adds up to 0.56 μB per atom. Other results here may be for a state without spin. A rougher run with a net moment of 1 μB held in the primitive cell lay 18.4 meV per atom lower, so a state with moments probably lies lower. In the run that had moments, the largest on an atom was 0.14 μB.", "This is the lowest state found from 14 collinear starts. The list's distances and energies, per magnetic atom, are from rougher runs with fewer k-points, on one structure close to the final one. With the two compared states relaxed and with the full k-points, this state lies 30 meV per magnetic atom below parallel spins. The atoms that count as magnetic here are half of the Ba and 1/3 of the Ca."]}, "run_times": {"relaxation_and_ground_state": ["The learned potential PET-MAD, first guess at the structure, which DFT may not use (11 atoms): 13 s on 4 vCPUs (Intel Xeon).", "r²SCAN single point, 2 runs (11 atoms): 16 s (60 k-points, light settings) and 2.8 min (30 k-points, spin-polarised) on 4 vCPUs (AMD EPYC).", "r²SCAN single point, 20 runs (light settings): from 8 s (11 atoms, 84 k-points) to 3.6 min (22 atoms, 54 k-points, spin-polarised) on 16 vCPUs (AMD EPYC), summing to 22 min.", "r²SCAN relaxation, 6 runs: from 35 s (11 atoms, 144 k-points, 6 steps) to 11 min (22 atoms, 72 k-points, spin-polarised, 5 steps) on 16 vCPUs (AMD EPYC), summing to 23 min.", "r²SCAN single point with band energies, 3 runs (11 atoms, bands at 108 k-points): from 30 s (144 k-points) to 88 s (144 k-points, spin-polarised) on 16 vCPUs (AMD EPYC), summing to 2.5 min.", "Together these used 13 vCPU-hours."]}}